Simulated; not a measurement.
{"formula": "C4H12AgNS5", "space_group": "Cc", "property": "band gap", "method": {"name": "HSE06, without phonons or spin–orbit coupling, but for the values that name the coupling", "program": "dft", "known_error": "In our tests on 80 compounds of Cu or Ag, HSE06 missed the measured gap by 0.35 eV on average, and was usually too narrow."}, "notes": ["Coordinates of k are in the reciprocal axes of the conventional cell."], "values": {"band_gap_eV": 2.81, "gap_type": "direct", "valence_top_at": "Γ", "conduction_bottom_at": "Γ", "least_direct_gap_eV": 2.81, "band_gap_with_spin_orbit_eV": 2.81}, "structure": {"cell": {"a": 10.742, "b": 18.007, "c": 7.054, "beta": 124.45}, "sites": [["Ag", "4a", -0.0143, 0.0195, -0.0062], ["C", "4a", 0.0168, 0.3137, 0.0342], ["C", "4a", 0.0463, 0.3159, 0.7156], ["C", "4a", 0.0718, 0.4304, 0.9204], ["C", "4a", 0.2645, 0.3338, 0.1085], ["N", "4a", 0.0997, 0.3487, 0.9444], ["H", "4a", 0.0375, 0.2541, 0.0479], ["H", "4a", 0.06, 0.3373, 0.203], ["H", "4a", 0.0665, 0.2563, 0.738], ["H", "4a", 0.1166, 0.4531, 0.0905], ["H", "4a", 0.1107, 0.3413, 0.6565], ["H", "4a", 0.1319, 0.4542, 0.8517], ["H", "4a", 0.2807, 0.2739, 0.1137], ["H", "4a", 0.3005, 0.355, 0.2769], ["H", "4a", 0.3253, 0.3616, 0.0474], ["H", "4a", 0.3971, 0.174, 0.4148], ["H", "4a", 0.4264, 0.172, 0.0975], ["H", "4a", 0.4505, 0.0603, 0.3049], ["S", "4a", 0.1546, 0.1195, 0.9929], ["S", "4a", 0.178, 0.1482, 0.5345], ["S", "4a", 0.2043, 0.0729, 0.7775], ["S", "4a", 0.3445, 0.4311, 0.6547], ["S", "4a", 0.4501, 0.3314, 0.8072]], "relaxed_in": "r²SCAN+rVV10", "starting_structure": "a calculated one from the Materials Project"}, "ground_state": {"method": "r²SCAN+rVV10", "program": "dft", "energy_above_hull_meV_per_atom": 89, "band_gap_eV": 1.97, "magnetic_order": "none"}, "notes_on_the_results": {"notes": ["The valence bands are as high at the zone-boundary point k = (0.5, 0.5, 0), to within 0.01 eV.", "Spin–orbit coupling doesn't change the gap in r²SCAN on this structure, and so is taken not to change HSE06's."]}, "run_times": {"this_property": ["HSE06 single point with band energies (46 atoms, 24 k-points, bands at 2 k-points): 55 s on 32 vCPUs (AMD EPYC).", "r²SCAN single point, 2 runs (46 atoms): 10 s (24 k-points) and 29 s (72 k-points) on 16 vCPUs (AMD EPYC).", "r²SCAN single point with band energies, 2 runs (46 atoms, 24 k-points): 26 s (bands at 61 k-points) and 26 s (bands at 23 k-points) on 16 vCPUs (AMD EPYC).", "r²SCAN+SOC single point with band energies (46 atoms, 24 k-points, with a search for the band edges over many further k-points): 1.9 min on 16 vCPUs (AMD EPYC).", "Together these used 85 vCPU-minutes.", "Of these, the runs added for a study of the band edges with spin–orbit coupling (methods run: r²SCAN, r²SCAN+SOC) used 55 vCPU-minutes.", "A calculation may also rest on runs that weren't added for it."]}}